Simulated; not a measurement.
{"formula": "PmF3", "space_group": "I4/mmm", "property": "band gap", "method": {"name": "HSE06, without phonons or spin–orbit coupling", "program": "our DFT code"}, "notes": ["Real 4f levels can lie within the gap, and absorb light below it.", "Coordinates of k are in the reciprocal axes of the conventional cell.", "The remaining notes are on the crystal's structure and ground state.", "Pm is calculated as trivalent, with its 4f electrons held in the core, so their moment and levels are left out. Its PAW file is pslibrary's, regenerated with an added f projector that was set by agreement with VASP."], "caution": "The crystal's structure or ground state is in some doubt; see the notes after the results.", "structure": {"cell": {"a": 3.724, "c": 6.511}, "sites": [["Pm", "2a", 0, 0, 0], ["F", "2b", 0, 0, 0.5], ["F", "4d", 0, 0.5, 0.25]], "relaxed_in": "r²SCAN", "starting_structure": "a calculated one from the Materials Project"}, "values": {"band_gap_eV": 7.22, "gap_type": "indirect", "valence_top_at": "zone-boundary point k = (0.5, 0.5, 0)", "conduction_bottom_at": "zone-boundary point k = (0, 0, 1)", "least_direct_gap_eV": 7.76, "least_direct_gap_at": "Γ"}, "ground_state": {"method": "r²SCAN", "program": "our DFT code", "energy_above_hull_meV_per_atom": 186, "band_gap_eV": 5.81, "magnetic_order_without_4f_moments": "none"}, "notes_on_the_results": {"notes": ["The remaining notes are on the crystal's structure and ground state.", "The crystal lies 186 meV per atom above another structure of this formula, one built by analogy with a form of SmF₃, in space group Pnma."], "on_the_method": {"known_error": "In our tests on 19 halides to which it gave over 6 eV, HSE06 was 2 eV narrower than the measured gap on average."}}, "run_times": {"this_property": ["Our DFT code, HSE06 single point with band energies (4 atoms, 5×5×5 k-mesh, bands at 6 k-points): 12 s on 16 vCPUs (Intel Xeon)."]}}